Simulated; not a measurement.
{"formula": "Ag4ZnAl2", "space_group": "R-3m", "property": "electric field gradients and quadrupole couplings", "method": {"name": "r²SCAN", "program": "dft", "known_error": "In our tests on 74 crystals, 83 quadrupole couplings of various elements lay typically 10% from the measured ones, and within 25% four times in five, though small ones can be far off."}, "caution": "Some of these results are doubtful; see the notes after them.", "structure": {"cell": {"a": 4.405, "c": 21.431}, "sites": [["Ag", "6c", 0, 0, 0.128], ["Ag", "6c", 0, 0, 0.3796], ["Zn", "3a", 0, 0, 0], ["Al", "6c", 0, 0, 0.2506]], "relaxed_in": "r²SCAN", "starting_structure": "a calculated one from the Alexandria database"}, "values": {"sites": null}, "ground_state": {"method": "r²SCAN", "program": "dft", "energy_above_hull_meV_per_atom": 76, "magnetic_order": "none"}, "notes_on_the_results": {"notes": ["The gradients are for atoms at rest. Vzz is the tensor's principal value of largest size, in 10²¹ V/m², and η its asymmetry. C_Q is the size of eQVzz/h, for ²⁷Al, which has spin 5/2 and Q = +146.6 mb (Stone, IAEA, INDC(NDS)-0833, 2021). A site's number counts its element's sites in the structure's order. None is given as a value, since a gradient at Al didn't settle.", "The gradient at Al didn't settle, since its Vzz of about +0.02 changes by 0.05 on a coarser mesh of k-points.", "Vzz at other sites: Ag1 −2.33, Ag2 +3.05, Zn −0.07. Vzz at Zn is unsure, since it changes much with the k-points.", "At another element's site that isn't called unsure, a coarser mesh of k-points may change the gradient by up to a quarter, or by 0.04 × 10²¹ V/m² where it is small."]}, "run_times": {"this_property": ["r²SCAN single point with electric field gradients (7 atoms, 4,000 k-points): 8 s on 16 vCPUs (AMD EPYC).", "r²SCAN single point with electric field gradients (7 atoms, 1,728 k-points): 12 s on 4 vCPUs (AMD EPYC).", "Together these used 2.9 vCPU-minutes."]}}